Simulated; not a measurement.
{"step": "Ni(CH2CHCH)* → Ni* + CH2CHCH*", "face": "NiSi₂(111)", "about": "Part of a network of reactions for the thermal atomic layer deposition of NiSi2 on itself. The slab was cut from the crystal at rev-vdW-DF2's lattice (a = 5.437 Å), and is 10.9 Å thick, with its lowest 50% of atoms held and Si outermost. In rev-vdW-DF2 it had the lowest surface energy of 18 endings of 9 low-index faces that aren't polar, each in its smallest cell, at chemical potentials midway between those of the film's equilibria with its two neighbouring solids. In rev-vdW-DF2's tests of this slab with Cl, CO and an adatom, a finer k-mesh than the energies' moved an energy of adsorption by up to 0.02 eV (2.5%), a wider cell (where the site was the same) by 0.009 eV (1.1%), and more held layers by 0.01 eV (1.2%), where the percentages are of those energies' mean size.", "method": "Plane-wave PAW DFT in our DFT code. rev-vdW-DF2 made the structures and vibrations, from starts that learned potentials proposed, and r²SCAN+rVV10, optB88-vdW and RPBE are single points on those structures. optB88-vdW is close kin to rev-vdW-DF2, so their agreement shows little, and RPBE has no dispersion, so it binds large fragments too weakly. A star marks what is adsorbed. Each fragment is alone in its cell on a clean face, where a film that grows is crowded and rough. Energies are electronic, with no zero-point energy unless they say so. The slab is Ni36Si72, with its lowest 54 atoms held, in a cell of 1.15 nm² by 27.5 Å, with a dipole correction. Its k-mesh is 2×2 shifted for structures and 3×3 shifted for energies, which are extrapolated from a Gaussian smearing of 0.2 eV. Each energy had a search for lower electronic states. rev-vdW-DF2's also tested for a magnet, and the other methods have spin only where it found one. Wavenumbers are with the slab held still, so by the reduced mass the stretch of a bond to one of its atoms is too low, by up to about half where that atom is much the lighter. Reactants and products are each at their lowest found, and apart, from runs that aren't among those timed here. Atoms count as bonded within 1.22 times the sum of their covalent radii plus 0.1 Å, and hollows of different stacking aren't told apart.", "search": "The learned potential PET-MAD began 32 scans, and refined the lowest, which it also tried at 24 other places. Another learned potential climbed from 32 copies of the lowest tops. DFT tried 2 of the lowest paths, and a lower one may exist. Moves between sites and conformers are taken to be faster than the step. One calculator jumped between all these structures, which is the likely cause of any warning on its trajectory's energy.", "known_errors": ["Against 15 barriers of small molecules on Ru, Rh, Ir and NiAl, derived from measurements (three are those of functionals that match molecular beams, one of them RPBE), the mean absolute error was 0.41 eV (46% of the mean size) in rev-vdW-DF2, 0.50 (55%) in r²SCAN+rVV10, 0.35 (39%) in optB88-vdW and 0.16 (18%) in RPBE. On average rev-vdW-DF2 put the 7 from the gas 0.56 eV (77%) too low, the 5 splittings on the surface 0.29 eV (31%) too low and the 3 recombinations 0.28 eV (22%) too high. In rev-vdW-DF2, 29 differences between them of over 0.2 eV (0.87 on average) were 58% off, and 86% had the right sign. So rev-vdW-DF2 missed our pass mark (0.2 eV and 25%, with differences under 50% off and 85% right in sign). RPBE met it. Trends between faces are barely tested. No measured case had a halogen, a precursor or a large ligand, or was on Mo or a silicide.", "In all 26 whole reactions that were checked against tabulated enthalpies (of metal halides, carbonyls and RuO₄), all four methods put the way from the gaseous precursor to the film too far uphill, by a mean 1.6 to 1.9 eV a molecule (47% to 57% of the mean size). Their spread doesn't show this error, and how it's shared among the steps is unknown.", "A random 162 steps were searched again on PET-MAD alone, about three times as hard and from another seed. In rev-vdW-DF2 its top was over 0.1 eV lower (about 14% of a typical barrier) in 24, and that much higher in 11. Only 10 of the lower ones were converged saddles that lead to the products, and those were at most 0.5 eV lower.", "As a test of the program alone, VASP made r²SCAN+rVV10 single points on the same structures for 1099 steps of smaller fragments without spin. Its barriers differed from our DFT code's by a mean 0.004 eV (0.6% of their mean size), and by at most 0.03."], "outcome": "The top is a saddle that was converged on DFT's forces, with a negative curvature along its mode. DFT relaxations from its two sides gave the structures before and after it. Those could stop at 0.05 eV/Å, so either may be a shelf and no true minimum. The saddle's mode hardly changes the reacting Ni–C distance, so it's mainly another motion, such as a turn, a slide or an approach to the slab.", "top_above_the_reactants_eV": {"rev-vdW-DF2": 0.64, "r²SCAN+rVV10": 0.73, "optB88-vdW": 0.7, "RPBE": 0.76, "range": "0.12 eV, 17% of their mean size (0.09 eV without RPBE)"}, "reaction_energy_eV": {"rev-vdW-DF2": -0.36, "r²SCAN+rVV10": -0.44, "optB88-vdW": -0.41, "RPBE": -0.48, "range": "0.12 eV, 28% of their mean size (0.08 eV without RPBE)", "signs": "agree"}, "rates": {"about": "By transition-state theory, at kT/h over the highest in free energy of the top and the two sides, with no tunnelling, diffusion or count of equivalent paths. Where two fragments meet, a constant is per site, and is to be multiplied by both coverages. The adsorbate's atoms vibrate harmonically on a rigid slab, with imaginary modes and those under 50 cm⁻¹ raised to that, which understates the entropy of what is loosely bound.", "°C": [200, 300, 400], "forward": {"rev-vdW-DF2_zero_point_change_to_the_top_eV": -0.04, "rev-vdW-DF2_prefactor_over_the_top_at_300_°C_per_s": "8.4e+12", "log10_rate_constant_per_s": {"rev-vdW-DF2": [6.5, 7.6, 8.5], "r²SCAN+rVV10": [5.5, 6.8, 7.8], "optB88-vdW": [5.9, 7.1, 8.0], "RPBE": [5.2, 6.6, 7.6], "range": [1.3, 1.0, 0.9], "range_without_RPBE": [1.0, 0.8, 0.7]}}, "backward": {"rev-vdW-DF2_zero_point_change_to_the_top_eV": -0.03, "rev-vdW-DF2_prefactor_over_the_top_at_300_°C_per_s": "2.3e+12", "log10_rate_constant_per_s": {"rev-vdW-DF2": [2.0, 3.8, 5.1], "r²SCAN+rVV10": [0.3, 2.4, 3.9], "optB88-vdW": [0.9, 2.9, 4.3], "RPBE": [-0.5, 1.7, 3.3], "range": [2.5, 2.1, 1.8], "range_without_RPBE": [1.7, 1.4, 1.2]}}}, "in_rev-vdW-DF2": {"apart": {"Ni(CH2CHCH)*": "Ni to 2 Ni and 4 Si; C to 1 Si (×2)", "Ni*": "Ni to 3 Ni and 4 Si", "CH2CHCH*": "C to 1 Si (×2)"}, "along_the_path": {"before": {"eV_against_the_top_on_the_structures_mesh": -0.11, "parting_Ni1–C4_Å": 2.17, "bonded": "Ni to 3 Ni and 4 Si; C to 1 Ni and 1 Si; C to 1 Si"}, "top": {"eV_against_the_top_on_the_structures_mesh": 0.0, "parting_Ni1–C4_Å": 2.17, "bonded": "Ni to 3 Ni and 4 Si; C to 1 Ni and 1 Si; C to 1 Si"}, "after": {"eV_against_the_top_on_the_structures_mesh": -0.88, "parting_Ni1–C4_Å": 3.77, "bonded": "Ni to 3 Ni and 4 Si; C to 1 Si (×2)"}}, "at_the_top": {"bonds_to_the_slab_Å": {"Ni1–Si(s)": [2.24, 2.27, 2.34, 2.57], "Ni1–Ni(s)": [2.53, 2.59, 2.78], "C2–Ni(s)": [2.05], "C2–Si(s)": [2.37], "C6–Si(s)": [1.91]}, "own_bonds_Å": {"Ni1–C2": 2.28, "C2–H3": 1.1, "Ni1–C4": 2.17, "C2–C4": 1.42, "C4–H5": 1.1, "C4–C6": 1.5, "C6–H7": 1.1, "C6–H8": 1.11}, "bader_charge_e": -1.12, "bader_charges_e": {"Ni1": -0.1, "C2": -0.44, "H3": 0.04, "C4": -0.1, "H5": 0.04, "C6": -0.61, "H7": 0.03, "H8": 0.02}, "work_function_eV": {"clean": 4.74, "with_it": 4.39}, "d_band_centre_of_the_bonded_atoms_when_clean_eV": -2.67, "largest_move_of_a_slab_atom_Å": 0.18, "wavenumbers_cm-1": "155i 139 163 169 202 233 300 372 498 595 731 762 908 919 1049 1071 1146 1213 1332 1385 2889 2935 2988 3001", "structure_Å": "Ni1 0.00 0.00 0.67; C2 1.96 -0.99 1.28; H3 2.68 -0.27 1.72; C4 0.88 -1.34 2.13; H5 0.87 -0.92 3.15; C6 0.10 -2.60 1.87; H7 -0.86 -2.62 2.41; H8 0.67 -3.51 2.14; Si(s) -0.21 -0.08 -1.59; Ni(s) -2.07 -1.23 -0.71; Ni(s) -0.17 2.15 -0.75; Ni(s) 1.71 -1.21 -0.74; Si(s) 1.78 1.17 -0.02; Si(s) -2.06 0.98 0.16; Si(s) -0.21 -2.47 0.00; Si(s) 3.58 -2.30 0.16"}}, "run_times": ["a search for a fragment's poses with the learned potential PET-MAD (116 atoms): 750 s on 16 vCPUs (AMD EPYC).", "a search for a step's saddles with the learned potential PET-MAD (116 atoms): 3,422 s on 16 vCPUs (AMD EPYC).", "rev-vdW-DF2 search for a saddle and its ends in our DFT code, with the learned potential PET-MAD choosing the steps (116 atoms): 762 s on 16 vCPUs (AMD EPYC).", "rev-vdW-DF2 relaxation of a slab in our DFT code (108 atoms): 33 s on 16 vCPUs (AMD EPYC).", "rev-vdW-DF2 single point on a slab in our DFT code, with a search for lower electronic states, 3 runs (108 to 116 atoms): 26 to 354 s each on 16 vCPUs (AMD EPYC).", "r²SCAN+rVV10 single point on a slab in our DFT code, with a search for lower electronic states, 2 runs (108 to 116 atoms): 128 to 134 s each on 16 vCPUs (AMD EPYC).", "optB88-vdW single point on a slab in our DFT code, with a search for lower electronic states, 2 runs (108 to 116 atoms): 47 to 67 s each on 16 vCPUs (AMD EPYC).", "RPBE single point on a slab in our DFT code, with a search for lower electronic states, 2 runs (108 to 116 atoms): 41 to 45 s each on 16 vCPUs (AMD EPYC).", "searches for saddles and their ends with a learned potential, and not DFT (116 atoms): 44 s on one shared H100.", "rev-vdW-DF2 force constants of an adsorbate by finite differences in our DFT code, 2 runs (116 atoms): 377 to 619 s each on 16 vCPUs (AMD EPYC)."]}